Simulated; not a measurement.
{"formula": "As2Te3", "space_group": "C2/m", "property": "a dopant's or impurity's charge states, levels and formation energy", "of": {"defect": "P on Te's site", "site": ["Te", "4i", 0.1283, 0, 0.9679]}, "series": ["Guests on Te's site in As2Te3 (C2/m)", "P on Te's site in different crystals"], "results": {"r²SCAN+rVV10": {"method": {"name": "r²SCAN+rVV10 supercell at one k-point, searched from several starting structures in PBEsol, corrected for its size, and set against HSE06's band edges, with the energies of the states that are stable or nearly so from a larger supercell of 100 atoms at four k-points", "program": "VASP 6.6.1 for the supercells and the alignment of the band edges, and our DFT code for the host's permittivities, gap in HSE06 and competing phases, with our own scripts for the search, the relaxations and the size correction", "known_error": "As it's run here, 23 levels of single acceptors were 0.20 eV from measured ones on average, or 48% of their mean depth, and mostly too deep. It gave no value for 1 more, which may be the harder ones. For impurities of all sorts it missed our pass mark in Ge, since it lacked over a fifth of the levels and it often mistook the change from one guest to another: 29 levels were 24% of the gap off on average, and mostly too high. The tests of the method as it's run here weren't blind: the calculation, and our rules for which values count, were refined after results on those cases had been seen, though nothing was fitted to them. With earlier builds and no larger supercell, a blind test missed our pass mark on 15 acceptors, whose depths were 0.20 eV from measured ones on average (75% of the mean depth), and mostly too large. Formation energies were checked only for 8 interstitial 3d metals in Si, and were 0.43 eV (16%) from measured ones on average, and mostly too low.", "formation_energies": "They are VASP's, all lowered by 0.01 eV, which is our DFT code's difference from it on single points at a charge of −1, each with its own elements. That is because VASP's PAW files here are lighter."}, "values": {"host_band_gap_in_HSE06_eV": 0.76, "stable_charges": [0, -1], "transition_levels": [{"charges": "0/-1", "rests_on": "a hydrogen-like model with r²SCAN's band mass", "above_valence_band_eV": 0.0, "below_conduction_band_eV": 0.76, "kind": "shallow acceptor"}], "formation_energy_with_fermi_level_at_valence_band_top_eV": {"+1": 1.44, "0": 1.05, "-1": 1.05}, "formation_energy_with_fermi_level_in_mid_gap_eV": 0.67, "growth_for_these_energies": {"favours_the_defect": "most", "chemical_potentials_from_elements_at_0_K_eV": {"P": 0.0, "Te": -0.01}, "in_equilibrium_with": ["elemental As", "elemental P"]}, "further_charges_may_be_stable": true}, "bader_charges": {"method": "Bader's partition of r²SCAN+rVV10's density in our DFT code, on VASP's structures and spins, in units of e. They are usually much smaller than formal charges.", "by_the_cell's_charge": {"−1": {"guest": -0.34, "atom_that_it_replaces": -0.14, "nearest_neighbours": [{"element": "As", "count": 3, "mean_charge": 0.23, "in_the_perfect_crystal": 0.23}]}}}, "second_code": {"method": "Our DFT code repeated the stable states in r²SCAN+rVV10 as single points on VASP's structures and spins, with its own PAW files and its own energies of the elements. It then searched each for a lower electronic state, with the spin free and the atoms held. The structures, the band edges, any change in a larger supercell and any hydrogen-like estimate are taken from the first calculation, so those aren't checked.", "formation_energy_from_the_elements_in_mid_gap": {"VASP_eV": 0.69, "dft_eV": 0.68, "difference_as_percent": -0.9}, "search_by_charge": {"−1": "It found no state more than 0.05 eV lower."}}}, "HSE06": {"method": {"name": "HSE06 supercell at one k-point, with the atoms relaxed from where r²SCAN+rVV10 left them after a search in PBEsol, and corrected for its size, with r²SCAN+rVV10's changes of energy in a larger supercell of 100 atoms at four k-points", "program": "Our DFT code, after the semilocal runs in VASP 6.6.1, with our own scripts for the search, the relaxations and the size correction", "known_error": "As it's run here, 22 levels of single acceptors were 0.12 eV from measured ones on average, or 29% of their mean depth. It gave no value for 2 more, which may be the harder ones. For impurities of all sorts it missed our pass mark in Ge, since it lacked over a fifth of the levels and it often mistook the change from one guest to another: 30 levels were 24% of the gap off on average, and mostly too high. The tests of the method as it's run here weren't blind: the calculation, and our rules for which values count, were refined after results on those cases had been seen, though nothing was fitted to them."}, "values": {"host_band_gap_eV": 0.73, "stable_charges": [0, -1], "transition_levels": [{"charges": "0/-1", "rests_on": "a hydrogen-like model with r²SCAN's band mass", "above_valence_band_eV": 0.0, "below_conduction_band_eV": 0.73, "kind": "shallow acceptor"}], "further_charges_may_be_stable": true}}, "DD-RSH-CAM": {"method": {"name": "DD-RSH-CAM supercell at one k-point, with the atoms relaxed from where r²SCAN+rVV10 left them after a search in PBEsol, and corrected for its size, with r²SCAN+rVV10's changes of energy in a larger supercell of 100 atoms at four k-points", "program": "Our DFT code, after the semilocal runs in VASP 6.6.1, with our own scripts for the search, the relaxations and the size correction", "known_error": "As it's run here, 20 levels of single acceptors were 0.53 eV from measured ones on average, or 122% of their mean depth, and mostly too deep. We count that as a miss. It gave no value for 4 more, which may be the harder ones. For impurities of all sorts it missed our pass mark in Ge, since it lacked over a fifth of the levels and it often mistook the change from one guest to another: 30 levels were 23% of the gap off on average, and mostly too high. The tests of the method as it's run here weren't blind: the calculation, and our rules for which values count, were refined after results on those cases had been seen, though nothing was fitted to them."}, "values": {"host_band_gap_eV": 0.6, "stable_charges": [0, -1], "transition_levels": [{"charges": "0/-1", "rests_on": "a hydrogen-like model with r²SCAN's band mass", "above_valence_band_eV": 0.0, "below_conduction_band_eV": 0.6, "kind": "shallow acceptor"}], "further_charges_may_be_stable": true}}}, "formation_energy_from_the_elements_in_mid_gap": {"about": "The guest comes from its element at 0 K, and any atom that it replaces returns to its own, so no compound limits their chemical potentials. The Fermi level is in the middle of HSE06's gap, and each method has its own lowest charge there. The elements have r²SCAN's structures and magnetic orders in each method, but for weak moments and moves worth under 0.05 eV, and any change that r²SCAN found in a larger supercell is added in each. Unless it's noted otherwise, the r²SCAN and rev-vdW-DF2 values are VASP's, shifted by our DFT code's difference from it on single points in r²SCAN. The HSE06 value comes from the same code and supercells as its levels, with no dispersion forces. The rev-vdW-DF2 value comes from single points in VASP on r²SCAN's structures and spins, at each charge within 0.5 eV of the lowest in r²SCAN. HSE06's and rev-vdW-DF2's formation energies haven't been checked against measurements.", "r²SCAN+rVV10": {"program": "VASP, shifted towards our DFT code", "charge": -1, "energy_eV": 0.68}, "HSE06": {"program": "our DFT code", "charge": -1, "energy_eV": 0.65, "by_charge_with_fermi_level_at_valence_band_top_eV": {"−1": 1.01}}, "rev-vdW-DF2": {"program": "VASP, shifted towards our DFT code", "charge": -1, "energy_eV": 0.66}, "agreement": {"on_the_sign": "they agree", "spread_eV": 0.03, "spread_as_percent_of_the_mean_size": 5}}, "explaining_quantities": {"about": "These are for the first supercell, and the charges that came out stable, except those whose energy is only an estimate. Each functional relaxes from the last one's structure, and stops once it's predicted to gain under 8 meV more (16 in r²SCAN, after its first step), so distances may be a few hundredths of an Å off its own minimum, or still the last one's. One k-point can split bonds that should be equal, by as much as 6% for a soft centre in a narrow gap, and so a splitting of that size doesn't show a real distortion. A guest's move off its site may be false too. Orbitals are Kohn–Sham ones at the supercell's one k-point, which misses the band edges, and count from that functional's own valence-band top with no correction for the cell's charge, so they aren't transition levels. The nearest atoms needn't all be bonded.", "host_band_edges_on_r²SCAN+rVV10's_structure_with_the_mean_potentials_aligned": {"r²SCAN+rVV10": {"valence_band_top_eV": 0.0, "conduction_band_bottom_eV": 0.52}, "HSE06": {"valence_band_top_eV": -0.15, "conduction_band_bottom_eV": 0.61}}, "host_static_permittivity_in_r²SCAN_principal_values": [21.2, 119.8, 139.8], "r²SCAN+rVV10": {"moments_and_shares": "within VASP's atomic spheres", "nearest_atoms_of_the_replaced_atom_Å": {"As": [2.73, 2.83, 2.83]}, "by_charge": {"-1": {"nearest_atoms_Å": {"As": [2.43, 2.43]}, "guest_off_its_site_Å": 0.29, "largest_move_of_a_host_atom_Å": 0.26, "the_cell's_moment_μB": 0, "highest_filled_orbital": {"eV": -0.13, "percent_on_the_guest": 2}, "lowest_empty_orbital": {"eV": 0.61, "percent_on_the_guest": 1}}}}, "HSE06": {"moments_and_shares": "Hirshfeld's and Voronoi's, in our DFT code", "nearest_atoms_of_the_replaced_atom_Å": {"As": [2.7, 2.82, 2.82]}, "by_charge": {"-1": {"nearest_atoms_Å": {"As": [2.42, 2.42]}, "guest_off_its_site_Å": 0.27, "largest_move_of_a_host_atom_Å": 0.28, "the_cell's_moment_μB": 0, "highest_filled_orbital": {"eV": -0.17, "percent_on_the_guest": 2}, "lowest_empty_orbital": {"eV": 0.88, "percent_on_the_guest": 1}}}}, "DD-RSH-CAM": {"moments_and_shares": "Hirshfeld's and Voronoi's, in our DFT code", "nearest_atoms_of_the_replaced_atom_Å": {"As": [2.72, 2.82, 2.82]}, "by_charge": {"-1": {"nearest_atoms_Å": {"As": [2.42, 2.42]}, "guest_off_its_site_Å": 0.28, "largest_move_of_a_host_atom_Å": 0.27, "the_cell's_moment_μB": 0, "highest_filled_orbital": {"eV": -0.16, "percent_on_the_guest": 2}, "lowest_empty_orbital": {"eV": 0.75, "percent_on_the_guest": 1}}}}}, "structure": {"host": {"relaxed_in": "r²SCAN+rVV10", "relaxed_by": "our DFT code", "cell": {"a": 14.613, "b": 4.022, "c": 9.989, "beta": 94.73}, "sites": [["As", "4i", 0.1175, 0, 0.4386], ["As", "4i", 0.2951, 0, 0.8586], ["Te", "4i", 0.1283, 0, 0.9679], ["Te", "4i", 0.2785, 0, 0.3361], ["Te", "4i", 0.4653, 0, 0.7121]], "starting_structure": "a measured one from the Crystallography Open Database"}, "defect_in_r²SCAN+rVV10": {"supercell_vectors_Å": [[-0.856, 0.0, 9.952], [7.307, -10.054, 0.024], [7.307, 10.054, 0.024]], "the_16_nearest_atoms_from_the_guest_by_charge_Å": {"-1": [["As", 2.11, 0.0, -1.07], ["As", 0.65, -1.81, 1.5], ["As", 0.65, 1.8, 1.5], ["Te", 3.21, 2.01, 0.62], ["Te", 3.21, -2.02, 0.62], ["Te", 1.47, 0.0, 3.64], ["Te", 1.43, 2.0, -3.08], ["Te", 1.43, -2.0, -3.08], ["Te", -2.34, 2.04, -2.46], ["Te", -2.34, -2.04, -2.47], ["Te", -0.29, 3.96, -0.1], ["Te", -0.29, -3.96, -0.1], ["Te", -2.03, -1.99, 2.94], ["Te", -2.02, 1.99, 2.95], ["Te", -4.1, 0.0, 0.61], ["As", -1.01, 0.0, 4.45]]}}}, "notes": {"on all the methods": ["Charges from +2 to −1 were calculated, in a supercell of 50 atoms whose images lie 10.0 Å apart. There, at one mean-value k-point, away from Γ, VASP relaxed 90 defect structures with PBEsol, and then, with r²SCAN+rVV10, the best at each charge that the defect held. A relaxation stops, often at its first step in the second functional, once it is predicted to gain under 4 meV more in the first or 8 meV in the second (16 after its first step), and that gain is counted. One that runs out of steps may have up to 50 meV left. The size correction (after Kumagai and Oba) uses a static permittivity of 21 to 140 by axis. Of the structures in PBEsol, 28 began from random distortions on the reported site, at charges of +2, +1 and −1, and 22 of these came to no usable end. Where PBEsol left other forms near the best there, the lowest few were relaxed in r²SCAN+rVV10 too. Last, two in PBEsol began from the best structure of a nearby charge. That stage found no clearly lower state that is counted. Each of three sites of Te had its own search through the charges. The numbers here are for the site Te1, on which the defect costs least in r²SCAN+rVV10, to within 0.05 eV, at a charge of +1.", "At a charge of +1 at least one starting structure didn't settle, or moved atoms too far out for this cell, and is left out.", "The levels on the other sites are only for information, and are from r²SCAN+rVV10's energies in the first supercell, counted from HSE06's valence-band top. On Te3 it costs 0.08 eV less in mid-gap, and has (0/−1) shallow, under 0.01 eV from the valence-band top by a hydrogen-like model. On Te2 it costs 0.03 eV less in mid-gap, and has (0/−1) shallow, under 0.01 eV from the valence-band top by a hydrogen-like model.", "The search was cut short on the side of more positive charges, so one that isn't counted may be stable near the valence band.", "At a charge of +2 and +1 the larger supercell changed the energy by far more than is usual, so the two cells may have relaxed to different structures, and the energies and levels there are less sure.", "Only the nearest neighbours are listed, so longer bonds may be left out.", "An element's sites are numbered in the order in which the structure lists them.", "Every value leaves out spin–orbit coupling, which in r²SCAN+rVV10 narrows the host's gap by 0.14 eV (26%).", "The host was relaxed with its symmetry kept. On a coarser k-mesh that both codes took, VASP's gap with the supercell's PAW files differs from our DFT code's in HSE06 by −0.042 eV (−5.5%), and in DD-RSH-CAM by −0.019 eV (−3.1%). The conduction-band bottom is set by our DFT code's gap, so depths below it from VASP's cells would change by as much against VASP's own.", "DD-RSH-CAM's share of exact exchange comes from the electronic permittivity in r²SCAN, and wasn't made self-consistent. Fitted to the screening in the random-phase approximation on r²SCAN's bands, its inverse range is 1.20 Å⁻¹.", "The search can still miss a lower structure. In 91 settled defects of a random sample, twelve further random starting structures at each charge that they held lowered the least energy at some Fermi level by over 0.1 eV in 11, in r²SCAN's first supercell. The median of those falls was 0.4 eV (17% of the gap), and the largest 1.9 eV. Counting unstable charges too, 27 of 424 states fell by over 0.1 eV. This record's values include no such further random structures.", "To scale any error here, 0.1 eV is 13% of this crystal's gap in HSE06. The tests and other runs of ours that the methods' notes cite mostly used earlier builds of the programs."], "on r²SCAN+rVV10": ["Aligned by the mean electrostatic potential, HSE06's valence-band top lies 0.15 eV below r²SCAN+rVV10's, and its conduction-band bottom 0.09 eV above r²SCAN+rVV10's, whose gap is 0.52 eV with the supercell's settings. Unless it is said below, a deep level stays put while those edges move, so its depth changes by that edge's shift.", "With r²SCAN+rVV10, VASP also relaxed the states that are stable or nearly so in a larger supercell, of 100 atoms whose images lie 14.6 Å apart, and corrected them likewise. That changed their energies by +0.68 eV at +2, +0.68 eV at +1 and +0.12 eV at −1. In that cell they and the perfect crystal were last relaxed with four k-points in place of one, which by itself changed their energies by up to 0.01 eV, except that a state with a trapped or a widely spread carrier kept one, and takes that change from a state without it. One more state was run in that cell, but at a charge of 0 in a form that isn't r²SCAN+rVV10's stable one, a carrier that was held in the first cell didn't stay localised there by our test, which can be too strict, so its energy is less sure. The results include those changes, while the structures are the first cell's. Any other charge takes the change of the nearest one that was repeated. Counting from the valence-band top, the first cell alone gave (+1/−1) at 0.09 eV. A still larger cell might move the formation energy by up to as much again, either way.", "The level (0/−1) is shallow: no deeper state of its hole was found by a search that began in PBEsol, and a hydrogen-like model with a calculated band mass of 0.2 free-electron masses binds it by under 0.01 eV. No positive state was found to be stable in the gap (though the crossing (+1/−1) lies only 0.19 eV inside the valence band).", "At a charge of +1 it or the atoms near it can rearrange, but the best such structure that was found misses being stable by 0.38 eV where it comes nearest: it has 1 Te at 2.44 Å and 3 As at 2.46 to 2.57 Å, where Te had 3 As at 2.75 to 2.82 Å, and lies 0.5 Å off the site, and one Te atom has moved 1.9 Å towards the defect's site, and two Te have formed a bond of 3.28 Å.", "With the Fermi level at the valence-band top, the formation energy is 1.45 eV at a charge of +2. By these runs that charge is never stable, and in a larger cell the defect may not keep it.", "The chemical potentials rest on energies at 0 K in r²SCAN+rVV10, by our DFT code, of the elements, the host and any competing phases, each relaxed within its symmetry and searched for lower magnetic states in small cells. Those phases were picked from lists of known and predicted crystals by earlier calculations and learned potentials' estimates, so one may have been missed. Unmeasured cells that seem to be only the host with a little of the guest weren't counted."], "on HSE06": ["Our DFT code then relaxed the perfect cell and five of the defect's structures in HSE06, on the same lattice but without dispersion forces. The perfect cell's atoms moved by up to 0.03 Å, which gained 0.08 eV, and the defect's structures were given the same moves beforehand. The valence-band top and the gap of 0.73 eV are HSE06's by our DFT code for the crystal's own cell, whose atoms were relaxed likewise, but on a k-mesh and with its symmetry kept. That narrowed the gap by 0.03 eV.", "At each structure's end our DFT code searched for a lower electronic state, with the net spin free. The atoms were held in that search, so it can miss a state that is lower only once they have moved. For the states that count it found none more than 0.03 eV lower.", "With r²SCAN+rVV10, VASP also relaxed the states that are stable or nearly so in a larger supercell, of 100 atoms whose images lie 14.6 Å apart, and corrected them likewise. That changed their energies by +0.68 eV at +2, +0.68 eV at +1 and +0.12 eV at −1. In that cell they and the perfect crystal were last relaxed with four k-points in place of one, which by itself changed their energies by up to 0.01 eV, except that a state with a trapped or a widely spread carrier kept one, and takes that change from a state without it. One more state was run in that cell, but at a charge of 0 in a form that isn't r²SCAN+rVV10's stable one, a carrier that was held in the first cell didn't stay localised there by our test, which can be too strict, so its energy is less sure. HSE06 wasn't run in that cell, and its energies at those charges are given the same changes. Any other charge takes the change of the nearest one that was repeated.", "As the Fermi level rises through the gap, the defect's charge goes from 0 to −1. (0/−1) is shallow: no deeper state of its hole was found, and a hydrogen-like model with a calculated band mass of 0.2 free-electron masses binds it by under 0.01 eV. No positive state was found to be stable in the gap (though the crossing (+2/−1) lies only 0.08 eV inside the valence band).", "Counting from the valence-band top, the study from r²SCAN+rVV10's energies, in HSE06's gap of 0.76 eV on r²SCAN's structure, has (0/−1) shallow, under 0.01 eV from the valence-band top by a hydrogen-like model.", "At a charge of +1 it can rearrange, but the best such structure that was found misses being stable by 0.27 eV where it comes nearest: it has 1 Te at 2.43 Å and 3 As at 2.45 to 2.54 Å, where Te had 3 As at 2.72 to 2.81 Å, and lies 0.5 Å off the site, and one Te atom has moved 1.9 Å towards the defect's site, and two Te have formed a bond of 3.26 Å.", "The defect's own relaxation in HSE06 gained 0.07 eV at +2, 0.07 eV at +1, 0.06 eV at 0 and 0.03 eV at −1.", "These further numbers aren't settled. Another state at a charge of 0 isn't counted, since some of the charge is in a band. If it is counted, then by HSE06's own states, at +2, +1, 0 and −1, (0/−1) lies 0.33 eV inside the valence band. The energy of so spread a hole depends on the cell. At its one k-point, the perfect crystal's highest filled level lies 0.17 eV below the valence-band top, and the hole gains up to 0.09 eV by exchange with itself.", "A shallow level's depth isn't the hybrid's own, since the model takes the mass and permittivity that the study in r²SCAN used."], "on DD-RSH-CAM": ["Our DFT code then relaxed the perfect cell and five of the defect's structures in DD-RSH-CAM, on the same lattice but without dispersion forces. The perfect cell's atoms moved by up to 0.02 Å, which gained 0.01 eV, and the defect's structures were given the same moves beforehand. The valence-band top and the gap of 0.60 eV are DD-RSH-CAM's by our DFT code for the crystal's own cell, whose atoms were relaxed likewise, but on a k-mesh and with its symmetry kept. That hardly changed the gap. DD-RSH-CAM's share of exact exchange falls from 100% at short range to 3% at long range, which is the inverse of the crystal's electronic permittivity, and is half way between at 0.4 Å.", "At each structure's end our DFT code searched for a lower electronic state, with the net spin free. The atoms were held in that search, so it can miss a state that is lower only once they have moved. For the states that count it found none more than 0.03 eV lower.", "With r²SCAN+rVV10, VASP also relaxed the states that are stable or nearly so in a larger supercell, of 100 atoms whose images lie 14.6 Å apart, and corrected them likewise. That changed their energies by +0.68 eV at +2, +0.68 eV at +1 and +0.12 eV at −1. In that cell they and the perfect crystal were last relaxed with four k-points in place of one, which by itself changed their energies by up to 0.01 eV, except that a state with a trapped or a widely spread carrier kept one, and takes that change from a state without it. One more state was run in that cell, but at a charge of 0 in a form that isn't r²SCAN+rVV10's stable one, a carrier that was held in the first cell didn't stay localised there by our test, which can be too strict, so its energy is less sure. DD-RSH-CAM wasn't run in that cell, and its energies at those charges are given the same changes. Any other charge takes the change of the nearest one that was repeated.", "As the Fermi level rises through the gap, the defect's charge goes from 0 to −1. (0/−1) is shallow: no deeper state of its hole was found, and a hydrogen-like model with a calculated band mass of 0.2 free-electron masses binds it by under 0.01 eV. No positive state was found to be stable in the gap (though the crossing (+2/−1) lies only 0.14 eV inside the valence band).", "Counting from the valence-band top, the study from r²SCAN+rVV10's energies, in HSE06's gap of 0.8 eV, has (0/−1) shallow, under 0.01 eV from the valence-band top by a hydrogen-like model.", "At a charge of +1 it can rearrange, but the best such structure that was found misses being stable by 0.44 eV where it comes nearest: it has 1 Te at 2.43 Å and 3 As at 2.45 to 2.56 Å, where Te had 3 As at 2.75 to 2.82 Å, and lies 0.5 Å off the site, and one Te atom has moved 1.9 Å towards the defect's site, and two Te have formed a bond of 3.28 Å.", "The defect's own relaxation in DD-RSH-CAM gained 0.03 eV at +2, 0.04 eV at +1, 0.03 eV at 0 and 0.03 eV at −1.", "These further numbers aren't settled. Another state at a charge of 0 isn't counted, since some of the charge is in a band. If it is counted, then by DD-RSH-CAM's own states, at +2, +1, 0 and −1, (0/−1) lies 0.35 eV inside the valence band. The energy of so spread a hole depends on the cell. At its one k-point, the perfect crystal's highest filled level lies 0.16 eV below the valence-band top, and the hole gains up to 0.06 eV by exchange with itself.", "A shallow level's depth isn't the hybrid's own, since the model takes the mass and permittivity that the study in r²SCAN used."]}, "run_times": ["HSE06 single point, with a search for lower states, in our DFT code (50 atoms): 183 s on 8 vCPUs (AMD EPYC).", "HSE06 relaxation, with a search for lower states, in our DFT code, 6 runs (50 atoms): 180 to 1,583 s each on 8 vCPUs (AMD EPYC, Intel Xeon).", "HSE06 band edges of the host in our DFT code (10 atoms): 23 s on 16 vCPUs (AMD EPYC).", "HSE06 relaxation of the host's own cell in our DFT code (10 atoms): 131 s on 8 vCPUs (Intel Xeon).", "HSE06 band edges of the host in our DFT code (10 atoms): 117 s on 8 vCPUs (Intel Xeon).", "DD-RSH-CAM single point, with a search for lower states, in our DFT code (50 atoms): 211 s on 8 vCPUs (AMD EPYC).", "DD-RSH-CAM relaxation, with a search for lower states, in our DFT code, 6 runs (50 atoms): 169 to 2,202 s each on 8 vCPUs (AMD EPYC, Intel Xeon).", "DD-RSH-CAM band edges of the host in our DFT code (10 atoms): 25 s on 16 vCPUs (AMD EPYC).", "DD-RSH-CAM relaxation of the host's own cell in our DFT code (10 atoms): 118 s on 8 vCPUs (Intel Xeon).", "DD-RSH-CAM band edges of the host in our DFT code (10 atoms): 53 s on 8 vCPUs (AMD EPYC).", "HSE06 single point of a reference in our DFT code, 2 runs (3 to 4 atoms): 9 to 22 s each on 8 vCPUs (AMD EPYC).", "r²SCAN+rVV10 single point, with a search for lower states, in our DFT code, 2 runs (50 atoms): 56 to 150 s each on 8 vCPUs (AMD EPYC, Intel Xeon).", "r²SCAN+rVV10 single point of a reference in our DFT code, 2 runs (3 to 4 atoms): 6 to 12 s each on 8 vCPUs (AMD EPYC, Intel Xeon)."]}